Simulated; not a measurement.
{"formula": "Hg(HF)2(AsF6)2", "space_group": "P-1", "property": "phonon spectrum", "method": {"name": "harmonic phonons by finite displacements in r²SCAN+rVV10", "program": "The DFT code for the forces and phonopy 4.13 for the interpolation, with our own scripts for the force constants and sums", "known_error": "In our tests of r²SCAN on insulators without moments, the highest optical frequency at Γ, without any longitudinal shift, was typically 1.3% from the measured one (91 crystals) and the entropy at 298 K 1.2% (62), with nine in ten within about 6 and 4%, but one soft polar mode was 30% too low."}, "notes": ["The force constants are from frozen waves at 8 distinct wavevectors, on a superlattice that is at least 9 Å across.", "The LO–TO splitting is from Born charges and ε∞ found by perturbation theory with r²SCAN.", "The optical frequencies at Γ are without the shift of the longitudinal modes.", "The sums over the modes are given whether or not the crystal survives to each temperature, and leave out anharmonicity and thermal expansion.", "An instability between the calculated wavevectors could be missed, as could a weak one to a uniform strain.", "The Debye temperature is that of a Debye spectrum with the same mean frequency, and can lie far from the usual one, which rests on the sound waves.", "The dispersion's lines are in the reciprocal axes of the conventional cell, and run from Γ up to the wave that doubles the primitive cell. A point with * is interpolated, which is least sure for the lowest branches, and can make a real mode imaginary. At ζ = 0 the longitudinal modes have their shift for that direction. On a superlattice under 10 Å across, a low mode with * can be off by half or more, as one was in our test of HfVGe. Here the interpolation may well make the lowest modes too soft.", "Wavevectors q are in the reciprocal axes of the conventional cell.", "The values leave out spin–orbit coupling.", "The remaining notes are on the crystal's structure and ground state.", "The gap of a halide in r²SCAN+rVV10 is typically 25 to 35% too narrow, by our tests.", "With spin–orbit coupling a gap in r²SCAN+rVV10 is usually too narrow, so it needn't be nearer the real one than the gap without."], "caution": "Some of these results are doubtful; see the notes after them.", "values": {"has_imaginary_modes": null, "highest_frequency_cm-1": 3413, "optical_frequencies_at_gamma_cm-1": [57, 58, 60, 65, 75, 79, 88, 95, 97, 106, 110, 111, 135, 144, 173, 189, 232, 236, 249, 250, 258, 268, 306, 338, 352, 354, 356, 361, 364, 371, 371, 380, 383, 397, 404, 405, 508, 514, 523, 543, 615, 615, 624, 660, 663, 676, 722, 723, 728, 732, 767, 778, 3330, 3341], "highest_longitudinal_frequency_at_gamma_cm-1": 3411, "frequencies_at_zone_boundary_cm-1": {"q = (0, 0, 1/2)": [14, 24, 40, 52, 55, 59, 72, 75, 84, 88, 95, 99, 104, 108, 122, 133, 142, 166, 188, 229, 239, 250, 253, 261, 261, 311, 338, 352, 355, 358, 360, 366, 370, 377, 378, 394, 399, 403, 411, 506, 515, 528, 540, 610, 624, 649, 660, 667, 686, 722, 723, 749, 751, 770, 781, 3330, 3342], "q = (0, 1/2, 1/2)": [27, 34, 44, 50, 59, 63, 66, 82, 85, 87, 93, 96, 107, 111, 122, 125, 138, 176, 179, 232, 239, 250, 253, 258, 259, 315, 330, 353, 354, 357, 361, 366, 370, 373, 379, 390, 400, 409, 415, 511, 513, 532, 533, 610, 622, 644, 652, 672, 689, 724, 727, 751, 755, 757, 774, 3338, 3388], "q = (0, 1/2, 0)": [29, 30, 39, 42, 52, 63, 77, 78, 81, 89, 92, 100, 108, 114, 117, 124, 141, 182, 183, 235, 237, 245, 250, 262, 267, 312, 331, 352, 354, 357, 358, 366, 374, 374, 382, 395, 399, 408, 415, 511, 516, 535, 538, 610, 620, 624, 662, 671, 681, 726, 728, 734, 755, 766, 776, 3339, 3401], "q = (1/2, 1/2, 1/2)": [34, 44, 51, 60, 64, 68, 74, 75, 83, 88, 95, 104, 110, 111, 116, 120, 141, 165, 191, 236, 242, 243, 246, 256, 258, 318, 338, 351, 358, 358, 362, 366, 372, 374, 382, 385, 390, 405, 416, 511, 523, 543, 544, 610, 624, 643, 653, 673, 679, 711, 722, 740, 746, 774, 787, 3330, 3345], "q = (1/2, 0, 0)": [35, 46, 48, 50, 52, 67, 70, 71, 88, 91, 91, 102, 114, 115, 124, 127, 137, 179, 186, 238, 239, 244, 249, 256, 262, 299, 335, 352, 356, 359, 367, 368, 370, 375, 378, 380, 393, 412, 423, 516, 520, 531, 540, 607, 622, 632, 666, 668, 689, 720, 722, 741, 753, 764, 790, 3333, 3346], "q = (1/2, 0, 1/2)": [36, 49, 53, 59, 63, 70, 74, 76, 82, 86, 98, 106, 108, 111, 120, 128, 132, 178, 186, 238, 238, 244, 249, 253, 266, 300, 335, 354, 356, 360, 361, 364, 373, 378, 381, 381, 391, 413, 419, 517, 519, 529, 546, 616, 625, 642, 652, 675, 688, 711, 720, 742, 747, 771, 789, 3335, 3343], "q = (1/2, 1/2, 0)": [38, 45, 47, 53, 54, 63, 67, 69, 81, 83, 99, 105, 110, 117, 123, 130, 138, 166, 192, 237, 242, 242, 246, 253, 262, 322, 335, 351, 357, 359, 362, 366, 370, 379, 381, 386, 386, 408, 415, 513, 526, 533, 540, 613, 622, 624, 665, 666, 684, 718, 719, 742, 751, 766, 792, 3329, 3346]}, "dispersion_cm-1": {"(ζ, 0, 0)": {"ζ = 0": [0, 0, 0, 58, 59, 64, 65, 76, 82, 88, 95, 97, 106, 110, 119, 135, 144, 173, 194, 233, 236, 249, 251, 258, 268, 306, 340, 354, 355, 360, 361, 366, 371, 376, 379, 395, 397, 404, 419, 508, 514, 523, 552, 615, 619, 624, 663, 676, 681, 722, 726, 732, 760, 778, 778, 3330, 3354], "ζ = 1/4*": [18, 38, 45, 50, 54, 65, 69, 77, 80, 89, 95, 99, 107, 111, 124, 133, 138, 174, 192, 236, 237, 246, 253, 255, 265, 301, 337, 353, 357, 359, 363, 365, 371, 376, 380, 386, 397, 408, 422, 512, 517, 526, 545, 611, 622, 627, 663, 672, 688, 717, 723, 746, 754, 769, 784, 3331, 3351], "ζ = 1/2": [35, 46, 48, 50, 52, 67, 70, 71, 88, 91, 91, 102, 114, 115, 124, 127, 137, 179, 186, 238, 239, 244, 249, 256, 262, 299, 335, 352, 356, 359, 367, 368, 370, 375, 378, 380, 393, 412, 423, 516, 520, 531, 540, 607, 622, 632, 666, 668, 689, 720, 722, 741, 753, 764, 790, 3333, 3346]}, "(0, ζ, 0)": {"ζ = 0": [0, 0, 0, 57, 58, 61, 65, 78, 87, 88, 95, 97, 107, 110, 117, 135, 146, 173, 192, 233, 236, 249, 251, 259, 268, 306, 340, 353, 354, 356, 361, 364, 371, 372, 379, 397, 402, 404, 417, 508, 523, 528, 543, 615, 615, 625, 663, 672, 676, 722, 727, 732, 757, 768, 778, 3330, 3405], "ζ = 1/4*": [14, 20, 35, 48, 56, 59, 69, 79, 86, 90, 93, 97, 107, 113, 117, 129, 143, 177, 188, 234, 237, 246, 251, 260, 268, 309, 335, 352, 354, 356, 359, 366, 372, 373, 381, 395, 401, 406, 416, 509, 519, 532, 541, 612, 619, 625, 663, 671, 679, 724, 727, 733, 757, 767, 777, 3335, 3403], "ζ = 1/2": [29, 30, 39, 42, 52, 63, 77, 78, 81, 89, 92, 100, 108, 114, 117, 124, 141, 182, 183, 235, 237, 245, 250, 262, 267, 312, 331, 352, 354, 357, 358, 366, 374, 374, 382, 395, 399, 408, 415, 511, 516, 535, 538, 610, 620, 624, 662, 671, 681, 726, 728, 734, 755, 766, 776, 3339, 3401]}, "(0, 0, ζ)": {"ζ = 0": [0, 0, 0, 57, 58, 63, 65, 78, 80, 88, 95, 97, 106, 110, 113, 135, 145, 173, 189, 233, 236, 249, 253, 258, 268, 306, 339, 352, 354, 356, 361, 368, 371, 376, 379, 393, 397, 404, 413, 508, 515, 523, 543, 615, 622, 654, 663, 666, 676, 722, 724, 732, 764, 773, 778, 3330, 3342], "ζ = 1/4*": [10, 16, 28, 51, 56, 63, 70, 75, 82, 90, 92, 98, 104, 109, 119, 134, 143, 170, 189, 230, 238, 249, 253, 258, 265, 308, 338, 352, 355, 357, 360, 367, 370, 376, 380, 393, 398, 404, 412, 507, 515, 525, 542, 613, 623, 651, 661, 666, 682, 722, 724, 737, 761, 771, 780, 3330, 3342], "ζ = 1/2": [14, 24, 40, 52, 55, 59, 72, 75, 84, 88, 95, 99, 104, 108, 122, 133, 142, 166, 188, 229, 239, 250, 253, 261, 261, 311, 338, 352, 355, 358, 360, 366, 370, 377, 378, 394, 399, 403, 411, 506, 515, 528, 540, 610, 624, 649, 660, 667, 686, 722, 723, 749, 751, 770, 781, 3330, 3342]}}, "density_of_states": {"bin_width_cm-1": 200, "percent_of_modes": [33, 31, 11, 21, 0, 0, 0, 0, 0, 0, 0, 0, 0, 0, 0, 0, 3, 0]}, "mean_frequency_cm-1": 449, "mean_frequency_by_element_cm-1": {"Hg": 78, "As": 344, "H": 1512, "F": 339}, "debye_temperature_of_the_mean_frequency_K": 861, "widest_gap_cm-1": 2534, "branch_groups": [{"branches": 17, "range_cm-1": [0, 148], "kinetic_energy_percent": {"F": 69, "Hg": 17, "As": 14}}, {"branches": 2, "range_cm-1": [164, 196], "kinetic_energy_percent": {"F": 90}}, {"branches": 6, "range_cm-1": [229, 268], "kinetic_energy_percent": {"F": 99}}, {"branches": 1, "range_cm-1": [299, 322], "kinetic_energy_percent": {"F": 94}}, {"branches": 1, "range_cm-1": [330, 344], "kinetic_energy_percent": {"F": 86}}, {"branches": 12, "range_cm-1": [351, 426], "kinetic_energy_percent": {"F": 84, "As": 14}}, {"branches": 4, "range_cm-1": [505, 552], "kinetic_energy_percent": {"F": 95}}, {"branches": 6, "range_cm-1": [607, 704], "kinetic_energy_percent": {"F": 60, "H": 28, "As": 12}}, {"branches": 6, "range_cm-1": [710, 795], "kinetic_energy_percent": {"F": 52, "H": 33, "As": 15}}, {"branches": 2, "range_cm-1": [3329, 3413], "kinetic_energy_percent": {"H": 95}}], "zero_point_energy_meV_per_atom": 83.5, "vibrational_free_energy_meV_per_atom": {"50 K": 83, "100 K": 80, "200 K": 67, "298 K": 47, "600 K": -50, "1000 K": -232}, "vibrational_entropy_J_per_K_mol_atoms": {"50 K": 3.4, "100 K": 8.2, "200 K": 16.4, "298 K": 23.1, "600 K": 37.6, "1000 K": 49.3}, "isochoric_heat_capacity_J_per_K_mol_atoms": {"50 K": 5.0, "100 K": 9.0, "200 K": 15.0, "298 K": 18.5, "600 K": 22.3, "1000 K": 23.5}, "isochoric_specific_heat_at_298_K_J_per_g_K": 0.568, "mean_on_site_force_constant_N_per_m": {"Hg": 133, "As": 821, "H": 229, "F": 203}, "rms_displacement_along_one_axis_at_298_K_Å": null, "rms_displacement_along_one_axis_at_0_K_Å": null, "rms_displacement_by_axis_at_298_K_Å": null}, "structure": {"cell": {"a": 4.847, "b": 6.944, "c": 7.449, "alpha": 93.14, "beta": 77.3, "gamma": 77.71}, "sites": [["Hg", "1a", 0, 0, 0], ["As", "2i", 0.3791, 0.3098, 0.258], ["H", "2i", 0.0706, 0.3502, 0.8153], ["F", "2i", 0.0821, 0.4265, 0.1706], ["F", "2i", 0.178, 0.2169, 0.8141], ["F", "2i", 0.1601, 0.3041, 0.4682], ["F", "2i", 0.3128, 0.0793, 0.1813], ["F", "2i", 0.3145, 0.8251, 0.6822], ["F", "2i", 0.3961, 0.7048, 0.9678], ["F", "2i", 0.4471, 0.5328, 0.3147]], "relaxed_in": "r²SCAN+rVV10", "starting_structure": "a measured one from the Crystallography Open Database"}, "ground_state": {"method": "r²SCAN+rVV10", "program": "dft", "energy_above_hull_meV_per_atom": 1, "magnetic_order": "none"}, "notes_on_the_results": {"notes": ["No mode is imaginary at the wavevectors that were calculated. Between them the interpolation dips to 8i cm⁻¹ in a few modes, which is probably its own error. Calculated directly at q = (1/8, 1/8, 0), where it gave 6i, the lowest mode is 10 cm⁻¹.", "The zone's boundary is listed only where a wave doubles the cell. The softest mode there has 45% of its kinetic energy on F, 32% on Hg and 23% on As.", "The displacements are unsettled and may be far off, and the sums at 50 to 200 K are less sure than the rest, since they rest on the longest waves, which the interpolation makes too soft.", "A mode at Γ or on the zone's boundary is too soft, beside the calculation's noise, to be sure of its frequency or that it's real.", "The remaining notes are on the crystal's structure and ground state.", "The crystal's relaxation moved far from the starting structure.", "Its volume ends 6% smaller than in the measured structure from which it began. The calculation leaves out thermal and zero-point expansion."]}, "run_times": {"this_property": ["r²SCAN+rVV10 single point, 301 runs: from 5 s (19 atoms, 48 k-points) to 2.5 min (152 atoms, 9 k-points) on 16 vCPUs, summing to 1.7 h.", "r²SCAN DFPT permittivity and Born charges with their ground state (19 atoms, 45 k-points, further k-points of its own for the field's response): 20 s on 16 vCPUs (AMD EPYC).", "phonopy, phonon spectrum and thermal properties from given force constants (19 atoms): 27 s on 4 vCPUs (Intel Xeon).", "phonopy, phonon density of states from given force constants (19 atoms): 5 s on 4 vCPUs (AMD EPYC).", "phonopy, phonon dispersion from given force constants (19 atoms): 2 s on 4 vCPUs (AMD EPYC).", "Together these used 27 vCPU-hours."]}}